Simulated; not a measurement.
{"formula": "K2CmF7", "space_group": "C2/c", "property": "Bader charges", "method": {"name": "r²SCAN, with Bader's analysis of the density", "program": "our DFT code", "known_error": "In our tests on over 100 crystals, our DFT code's and VASP's mean charges of an element differed by 0.01 e in the median, and by about 0.3 e at most, in perchlorates, where our DFT code's match a calculation with all the electrons."}, "notes": ["Sites are numbered by element in the order of the structure's list, and are given only where an element's atoms differ by 0.05 e or more.", "A Bader charge is not an oxidation state: in a salt it's usually smaller, and in an alloy it also counts how the atoms share the space.", "Our own script averages the atoms' charges, and gives any maximum of the density on a bond between two like atoms of a non-metal or metalloid to those atoms.", "The values leave out spin–orbit coupling.", "The remaining notes are on the crystal's structure and ground state.", "Nearly all the compounds of Cm from which the hull is built are copies of like elements' compounds, so a missing competing phase is likelier than usual.", "A partly filled 5f shell has several states in r²SCAN, and a calculation can end in one that is up to 0.1 eV per atom above the lowest, with another gap and another ranking of the magnetic orders.", "The ground state's moments on curium are the spins alone, without the orbital moments that spin–orbit coupling brings. The real moments on curium, and their order, may be quite different, or they may vanish.", "r²SCAN puts the filled 5f levels of curium too high and the empty ones too low, so the real gap may be much wider than r²SCAN's, as it was by 1.5 to 2 eV in our tests of three dioxides.", "r²SCAN can choose the wrong magnetic order, or give one to a crystal that really has none."], "values": {"mean_charges_e": {"K": 0.91, "Cm": 2.78, "F": -0.66}, "charges_of_unlike_sites_e": {"F1": -0.61, "F2": -0.69, "F3": -0.69, "F4": -0.61}, "mean_basin_volumes_Å3": {"K": 18.8, "Cm": 13.0, "F": 13.9}}, "structure": {"cell": {"a": 13.659, "b": 6.647, "c": 8.009, "beta": 125.49}, "sites": [["K", "8f", 0.1728, 0.0126, 0.2376], ["Cm", "4e", 0, 0.5202, 0.25], ["F", "4e", 0, 0.8448, 0.25], ["F", "8f", 0.0774, 0.3673, 0.0719], ["F", "8f", 0.1101, 0.2585, 0.4342], ["F", "8f", 0.1821, 0.4003, 0.8732]], "relaxed_in": "r²SCAN", "starting_structure": "a guess, made by putting other elements into another crystal's structure, with its cell estimated from like compounds, by learned potentials and a fit to DFT's volumes"}, "ground_state": {"method": "r²SCAN", "program": "our DFT code", "energy_above_hull_meV_per_atom": 53, "magnetic_order": "ferromagnetic"}, "run_times": {"this_property": ["Our DFT code, r²SCAN single point with Bader charges (20 atoms, 144 k-points, spin-polarised): 40 s on 16 vCPUs (AMD EPYC)."]}}